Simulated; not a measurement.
{"reaction": "GaH3(CO) → GaH3 + CO", "what": "Loss of CO from carbonyltrihydridogallium as a neutral molecule, in the gas", "ligands": {"CO": "carbonyl"}, "about": "Each species is calculated as one uncharged molecule in vacuum, in its lowest form found, whatever its form in a real solid, liquid or vapour. Molecules are chosen to fill series, and some have never been made.", "series": ["Loss of CO from MH3(CO) as a neutral molecule, in the gas", "Loss of L from GaH3L as a neutral molecule, in the gas", "Loss of CO from Ga(CO)Z3 as a neutral molecule, in the gas"], "method": {"program": "The DFT code, in Gaussian basis sets, with all electrons and scalar relativity (X2C).", "structures": "Shapes, conformers and spins were searched with the learned potential OrbMol-v2. The lowest few of each spin were then relaxed in PBE0-D3(BJ), which also gave the harmonic vibrations. That used x2c-TZVPPall on C and H, and the energies' basis on other atoms.", "energies": "Single points on those structures, each with a search for lower electronic states, in x2c-TZVPPall (quadruple zeta from K on) with added diffuse functions, and with no counterpoise correction. Open shells are unrestricted, and so is a singlet where that lowers it. Each species has the spin that is lowest in ωB97M-V, which is the main method. ωB97M(2) is a double hybrid.", "CCSD(T)": "On restricted Hartree–Fock orbitals, in x2c-TZVPPall, plus MP2's change on going to x2c-QZVPPall with added diffuse functions. Hf to Hg instead have cc-pwCVTZ-PP and cc-pwCVQZ-PP, with core potentials. The valence is correlated, with any shells just under it, and the rest is frozen. It isn't extrapolated to a complete basis.", "thermal_terms": "An ideal gas at 1 bar, of rigid rotors with PBE0-D3(BJ)'s unscaled harmonic vibrations. The entropy of modes under about 100 cm⁻¹ is damped by Grimme's formula. Only one conformer counts, so entropies and free energies of floppy molecules are rough. All the methods share these terms, and the spin–orbit shift.", "charges_and_bond_orders": "Intrinsic charges and spin populations come from the DFT code's own form of intrinsic atomic orbitals, and bond orders are Wiberg–Mayer indices in similar orbitals.", "spin_orbit_coupling": "Only degenerate radicals' first-order lowering is counted, from their PBE0 orbitals, or for a free atom from the DFT code's built-in PBE atom."}, "check_against_measurements": "On 25 measured binding enthalpies of neutral ligands (mostly CO on transition metals, and amines and ethers on group 13), ωB97M-V is off by a mean of 13 kJ/mol (12%), and misses the marks that were set beforehand. Its changes between like molecules are 52% off, and 23 of the 27 clear ones have the right sign. The other methods' mean errors are PBE0-D3(BJ) 14% (a miss), r²SCAN-D4 17% (a miss), ωB97M(2) 27% (a miss), CCSD(T) 9.9% on 18. CCSD(T)'s leaves out 2 cases with a free Cu atom or opposed spins, withheld by a rule made after this check showed that such values can be far off.", "check_of_the_search": "Of 139 random reactions that were searched again, with 2.5 times the effort and other random starts, 0 of 263 species and 2 of 32 saddles came out over 4 kJ/mol lower. The largest fall in a barrier was 41 kJ/mol (13%). The reaction enthalpies moved by a mean of 0.1 kJ/mol (0.04%). That leaves out 1 whose repeat hadn't ended.", "products_less_reactants": {"enthalpy_at_298_K_kJ_per_mol": {"ωB97M-V": 27.0, "PBE0-D3(BJ)": 38.3, "r²SCAN-D4": 44.6, "ωB97M(2)": 31.1, "CCSD(T)": 29.4}, "agreement": "The 5 values agree on its sign. They span 18 kJ/mol, or 65% of ωB97M-V's.", "its_parts_kJ_per_mol": {"ωB97M-V electronic energy": 32.7, "spin–orbit shift": 0.0, "PBE0-D3(BJ) zero-point energy": -8.3, "heating to 298 K": 2.5}, "PBE0-D3(BJ)_entropy_at_298_K_J_per_mol_K": 118, "ωB97M-V_Gibbs_energy_at_1_bar_kJ_per_mol": {"298 K": -8, "500 K": -32, "700 K": -55}, "D3(BJ)_dispersion's_part_of_PBE0's_value_kJ_per_mol": 3.6}, "the_broken_bond_in_PBE0-D3(BJ)": {"ligand": "CO", "distances_Å": {"Ga–C": 2.214}, "bond_order": 0.56, "relaxed_force_constant_N_per_m": 43, "ligand's_intrinsic_charge_e": 0.23, "ligand's_Bader_charge_e": 0.01, "electronic_energy_to_part_the_unrelaxed_fragments_kJ_per_mol": 49, "their_relaxation_afterwards_kJ_per_mol": {"the rest": -5, "the ligand": 0}}, "ceilings_on_the_rate": {"method": "A rough ceiling, as no path was searched: the equilibrium constant, times the rate at which the two products would rejoin if every collision of hard spheres 5 Å across did so, and at most kT/h. A barrier to rejoining, a change of spin or the need to line up makes the real rate lower, perhaps by powers of ten. It's the forward rate alone, in the high-pressure limit, so a small molecule at a reactor's pressure can be far slower, and a surface far faster. The rates aren't checked against measurements, and an error of 10 kJ/mol changes one 8-fold at 300 °C. The methods share their entropies, whose error can be tenfold too, and isn't in the spread.", "200 °C": {"log10_of_the_rate_per_s": {"ωB97M-V": 13.0, "PBE0-D3(BJ)": 11.9, "r²SCAN-D4": 11.2, "ωB97M(2)": 12.7, "CCSD(T)": 12.8}, "spread_across_methods_in_powers_of_ten": 1.8, "at the cap that kT/h sets": ["ωB97M-V"]}, "300 °C": {"log10_of_the_rate_per_s": {"ωB97M-V": 13.1, "PBE0-D3(BJ)": 12.5, "r²SCAN-D4": 12.0, "ωB97M(2)": 13.1, "CCSD(T)": 13.1}, "spread_across_methods_in_powers_of_ten": 1.1, "at the cap that kT/h sets": ["ωB97M-V", "ωB97M(2)", "CCSD(T)"]}, "400 °C": {"log10_of_the_rate_per_s": {"ωB97M-V": 13.1, "PBE0-D3(BJ)": 13.0, "r²SCAN-D4": 12.5, "ωB97M(2)": 13.1, "CCSD(T)": 13.1}, "spread_across_methods_in_powers_of_ten": 0.6, "at the cap that kT/h sets": ["ωB97M-V", "ωB97M(2)", "CCSD(T)"]}}, "species": [{"species": "GaH3(CO)", "name": "carbonyltrihydridogallium", "formula": "CH3GaO", "spin": "singlet", "starts_relaxed": {"by the learned potential": 32, "by DFT, until clearly higher": 4}, "in_PBE0-D3(BJ)": {"bonds_to_the_centre": [{"ligand": "H", "count": 3, "distances_Å": {"Ga–H": 1.557}, "bond_order": 0.93, "relaxed_force_constant_N_per_m": 217, "ligand's_intrinsic_charge_e": -0.15}, {"ligand": "CO", "count": 1, "distances_Å": {"Ga–C": 2.214}, "bond_order": 0.56, "relaxed_force_constant_N_per_m": 43, "ligand's_intrinsic_charge_e": 0.23}], "angles_degrees": {"C–Ga–H": [95], "H–Ga–H": [119]}, "centre's_charge_e": {"intrinsic": 0.22, "Bader": 1.16}, "dipole_moment_D": 1.78, "highest_filled_level_eV": -8.34, "orbital_gap_eV": 6.46, "zero_point_energy_kJ_per_mol": 70.9, "entropy_at_298_K_J_per_mol_K": 298, "strongest_harmonic_infrared_bands_[cm⁻¹,km/mol]": [[504, 24], [708, 230], [747, 178], [1960, 426], [2263, 207]], "atoms_Å": "Ga 0.000 0.000 0.000; H 0.851 -0.926 -0.918; H 0.177 1.544 -0.095; H -0.698 -0.609 1.251; C -1.805 -0.065 -1.280; O -2.716 -0.098 -1.929"}}, {"species": "GaH3", "name": "gallium trihydride", "formula": "H3Ga", "spin": "singlet", "starts_relaxed": {"by the learned potential": 16, "by DFT, until clearly higher": 3}, "in_PBE0-D3(BJ)": {"bonds_to_the_centre": [{"ligand": "H", "count": 3, "distances_Å": {"Ga–H": 1.554}, "bond_order": 0.95, "relaxed_force_constant_N_per_m": 228, "ligand's_intrinsic_charge_e": -0.16}], "angles_degrees": {"H–Ga–H": [120]}, "centre's_charge_e": {"intrinsic": 0.47, "Bader": 1.18}, "dipole_moment_D": 0.0, "highest_filled_level_eV": -8.59, "orbital_gap_eV": 6.77, "zero_point_energy_kJ_per_mol": 49.2, "entropy_at_298_K_J_per_mol_K": 218, "strongest_harmonic_infrared_bands_[cm⁻¹,km/mol]": [[732, 157], [766, 275], [1989, 496]], "atoms_Å": "Ga 0.000 0.000 0.000; H 0.301 0.939 -1.200; H 1.107 -0.299 1.048; H -1.408 -0.639 0.152"}}, {"species": "CO", "name": "carbon monoxide", "formula": "CO", "smiles": "[C-]#[O+]", "spin": "singlet"}], "run_times": ["search over shapes, conformers and spins, with the learned potential OrbMol-v2, 3 runs (2 to 6 atoms): 11 to 28 s each on 4 vCPUs (AMD EPYC, Intel Xeon).", "PBE0-D3(BJ) relaxations and vibrations, in the DFT code, 3 runs (2 to 6 atoms): 6 to 82 s each on 4 vCPUs (AMD EPYC).", "single points in four functionals, with PBE0's charges and bond orders, in the DFT code, 3 runs (2 to 6 atoms): 9 to 38 s each on 4 vCPUs (AMD EPYC).", "CCSD(T) in a triple-zeta basis, and MP2 in a quadruple-zeta one, in the DFT code (6 atoms): 14 s on 8 vCPUs (AMD EPYC).", "CCSD(T) in a triple-zeta basis, and MP2 in a quadruple-zeta one, in the DFT code, 2 runs (2 to 4 atoms): 3 to 6 s each on 4 vCPUs (AMD EPYC).", "PBE0-D3(BJ) single points of the two unrelaxed fragments, in the DFT code (4 atoms): 5 s on 4 vCPUs (AMD EPYC)."]}